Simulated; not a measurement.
{"formula": "SiP", "space_group": "Cmc2_1", "property": "point defect", "of": {"defect": "O on P's site", "site": ["P", "4a", 0, 0.1138, 0.3521]}, "method": {"name": "r²SCAN+rVV10 supercell at one k-point, searched from several starting structures in PBEsol, corrected for its size, and set against HSE06's band edges", "program": "VASP 6.6.1, with our DFT code for the band edges and the permittivity, and pydefect 0.10.1 for the correction"}, "notes": ["O₂ is taken as no richer than at 1000 K and 1 bar, and all else is at 0 K.", "The remaining notes are on the crystal's structure and ground state.", "The gap in r²SCAN+rVV10 is typically 20 to 30% too narrow, by our tests."], "caution": "Some of these results are doubtful; see the notes after them.", "values": {"host_band_gap_eV": 1.87, "stable_charges": [1, 0, -1], "transition_levels": [{"charges": "+1/0", "above_valence_band_eV": 0.71, "below_conduction_band_eV": 1.17}, {"charges": "0/-1", "above_valence_band_eV": 0.85, "below_conduction_band_eV": 1.02}], "formation_energy_with_fermi_level_at_valence_band_top_eV": {"+1": 2.0, "0": 2.71, "-1": 3.56}, "formation_energy_with_fermi_level_in_mid_gap_eV": 2.63, "growth_for_these_energies": {"favours_the_defect": "most", "chemical_potentials_from_elements_at_0_K_eV": {"O": -4.58, "P": -0.34}, "in_equilibrium_with": ["elemental Si", "solid SiO₂ from the Materials Project"]}, "unpaired_electrons": {"+1": 0, "0": 1, "-1": 0}, "capture_of_a_carrier": {"charge_before": 0, "captures": "electron", "zero_phonon_line_eV": 1.02, "relaxation_energy_eV": 0.59, "mean_phonon_energy_meV": 25, "huang_rhys_factor": 23.4, "classical_barrier_to_nonradiative_capture_eV": 0.08, "emission_peak_if_radiative_eV": 0.43, "emission_width_at_300_K_eV": 0.43}}, "structure": {"cell": {"a": 3.518, "b": 20.508, "c": 13.829}, "sites": [["Si", "4a", 0, 0.0599, 0], ["Si", "4a", 0, 0.1707, 0.0416], ["Si", "4a", 0, 0.202, 0.6129], ["Si", "4a", 0, 0.205, 0.4438], ["Si", "4a", 0, 0.4326, 0.9288], ["Si", "4a", 0, 0.4356, 0.0981], ["P", "4a", 0, 0.0004, 0.6401], ["P", "4a", 0, 0.1138, 0.3521], ["P", "4a", 0, 0.2311, 0.9018], ["P", "4a", 0, 0.3106, 0.6423], ["P", "4a", 0, 0.3444, 0.1897], ["P", "4a", 0, 0.4589, 0.3993]], "relaxed_in": "r²SCAN+rVV10", "starting_structure": "a measured one from the Crystallography Open Database"}, "ground_state": {"method": "r²SCAN+rVV10", "program": "our DFT code", "energy_above_hull_meV_per_atom": 0, "magnetic_order": "none"}, "notes_on_the_results": {"notes": ["Charges from +1 to −1 were calculated, in a supercell of 72 atoms whose images lie 10.6 Å apart. There, at one mean-value k-point, away from Γ, VASP relaxed eleven defect structures with PBEsol, and then, with r²SCAN+rVV10, the best at each charge that the defect held. A relaxation stops, often at its first step in the second functional, once it is predicted to gain under 4 meV more in the first or 8 meV in the second, and that gain is counted. One that runs out of steps may have up to 50 meV left. The size correction (after Kumagai and Oba) uses a static permittivity of 6.8 to 10.8 by axis. Of three sites it is on the one that is lowest at a charge of +1, by 0.10 and 0.13 eV in PBEsol. Its other charges were started only there, and on another site its levels may differ. Of the six sites that P has, only three were calculated.", "Aligned by the mean electrostatic potential, HSE06's valence-band top lies 0.28 eV below r²SCAN+rVV10's, and its conduction-band bottom 0.16 eV above r²SCAN+rVV10's, whose gap is 1.42 eV with the supercell's settings. Unless it is said below, a deep level stays put while those edges move, so its depth changes by that edge's shift.", "At a charge of +1, it has 3 Si at 1.85 to 1.90 Å, where P had 3 Si at 2.26 Å, and lies 0.8 Å off the site. At a charge of 0, with one unpaired electron and 54% of the atoms' spin on one Si, it has 2 Si at 1.70 Å, where P had 3 Si at 2.26 Å (of which 1 Si is now 2.73 Å away), and lies 0.8 Å off the site. At a charge of −1, it has 2 Si at 1.65 to 1.71 Å, where P had 3 Si at 2.26 Å (of which 1 Si is now 2.83 Å away), and lies 0.9 Å off the site.", "At a charge of 0 the defect can capture an electron from the conduction-band bottom, which frees 1.02 eV. The atoms then move, by 4.6 amu^½ Å in mass-weighted distance, and give 0.59 eV to phonons, so the emission peaks at 0.43 eV. By the forces that set off that motion, the phonons' mean energy is 25 meV, and so the Huang–Rhys factor is 23. That makes the band 0.29 eV wide at half its height in the cold, and 0.43 eV at 300 K. The two states' parabolas cross 0.08 eV up, which is the classical barrier to capture without light. Any error in HSE06's gap passes into these energies. Stiff modes rule the phonons' mean energy, so the Huang–Rhys factor is a lower bound. In our tests in GaN, this method's emission peaks were 0.15 to 0.9 eV too low.", "The charge 0 is stable by only 0.07 eV, which is within this method's error, so it may not be stable at all. Only the nearest neighbours are listed, so longer bonds may be left out."], "on_the_method": {"known_error": "Twenty donors' levels were 0.15 eV from measured ones on average, but the seven deeper than 0.1 eV were 0.4 off and the worst 1.4; formation energies were 0.5 eV off for Schottky and Frenkel pairs, nearly all in halides, and a like calculation of neutral oxygen vacancies was 0.8 eV off."}}, "run_times": {"this_property": ["Our DFT code, r²SCAN single point (24 atoms, 20 k-points): 20 s on 4 vCPUs (AMD EPYC).", "Our DFT code, r²SCAN single point (24 atoms, 135 k-points): 18 s on 16 vCPUs (AMD EPYC).", "Our DFT code, r²SCAN single point with band energies, 3 runs (24 atoms, 20 k-points): from 9 s (bands at 15 k-points) to 26 s (bands at 67 k-points) on 16 vCPUs (AMD EPYC), summing to 50 s.", "Our DFT code, HSE06 single point with band energies (24 atoms, 40 k-points, bands at 5 k-points): 3.5 min on 32 vCPUs (AMD EPYC).", "Our DFT code, r²SCAN single point with band energies (24 atoms, 81 k-points, bands at 4 k-points): 11 s on 16 vCPUs (AMD EPYC).", "Our DFT code, r²SCAN DFPT Γ-point phonons, permittivity and Born charges with their ground state (24 atoms, 40 k-points, further k-points of its own for the field's response): 2.0 min on 16 vCPUs (AMD EPYC).", "pydefect, finite-size charge corrections, 12 runs: 2 to 3 s each on 4 vCPUs (AMD EPYC), summing to 25 s.", "Its runs, timed or not, include those on the perfect crystal, and any on an element, but not those behind its hull of competing phases."]}}